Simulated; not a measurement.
{"material": "amorphous Zn₆₃In₃₇ oxide", "family": "amorphous oxide semiconductors", "design": {"base": "In", "second": "Zn", "second_percent": 63, "third": null, "third_percent": 0, "fourth": null, "fourth_percent": 0}, "nominal_atomic_percent": {"In": 16.93, "O": 54.23, "Zn": 28.83}, "method": "One cell of this glass, which learned potentials quenched from the melt and DFT then relaxed. One cell's values scatter about the glass's. Springs kept the hot anions from pairing. So fast a quench leaves more disorder than a real glass has, and the composition may really crystallise or unmix. VASP then calculated the cells in r²SCAN+rVV10 at one k-point, without spin. A cell counts as relaxed if no force is over 0.15 eV/Å. A learned potential proposes how the ions follow a strain or a field, and directions in which it slides are pinned. That can leave one cell's modulus a fifth too high. The moduli are Voigt's averages, an upper bound. Neighbours are counted within 1.32 times the cation's usual distance to its three nearest anions, and their means are over the cations. The mean bond length averages each kind of bond's median. The formation energy is from the elements' crystals and molecules, whose runs had their own cutoff and k-meshes, with no correction. The electrons' responses are plain r²SCAN's. The spectrum is of independent electrons on a finer mesh, with the empty bands raised by HSE06's shift. Tauc's line is fitted where α is 30,000 to 200,000 per cm, and no gap is given where it ends well below the cells' lowest transitions. The index is at 633 nm, from ε∞ in a finite field, with that spectrum's dispersion.", "check_against_measurements": {"summary": "Against measurements on dense films and bulk glasses of oxides and oxynitrides, this method's mean error, and its root-mean-square error in a change, were: density 1% low and 5% (45 cases); Young's modulus 18% low and 21% (29 cases); index 1% high and 3% (34 cases); dielectric constant κ 3% low and 37% (76 cases); Tauc gap 13% low and 23% (31 cases, and 1 with no value). Over amorphous materials of all sorts, they were 1% high and 2% for 50 bond lengths, and 1% high and 13% for 53 coordination numbers. No formation energy or thermal conductivity was compared.", "properties": {"density": {"bar": "met", "least_change_taken_as_resolved": "12%"}, "Young's modulus": {"bar": "missed, with an error in a change of 21% (23% among films), against a bar of 11% and 64% for predicting no change", "least_change_taken_as_resolved": "26%"}, "refractive index": {"bar": "missed, with an error in a change of 4.1% among films, against a bar of 3.5% and 19% for predicting no change", "least_change_taken_as_resolved": "7%"}, "dielectric constant κ": {"bar": "missed, with an error in a change of 37% (45% among films), against a bar of 15% and 90% for predicting no change", "least_change_taken_as_resolved": "57%"}, "mean bond length": {"bar": "missed, with an error in a change of 2.7% among films, against a bar of 2% and 22% for predicting no change", "least_change_taken_as_resolved": "4%"}, "mean coordination number": {"bar": "missed, with an error in a change of 13% (15% among films), against a bar of 10% and 69% for predicting no change", "least_change_taken_as_resolved": "17%"}}}, "atoms_in_the_cell": {"In": 16, "O": 53, "Zn": 29}, "density_g_per_cm3": 6.209, "youngs_modulus_gpa": 106.031, "mean_coordination": 4.689, "mean_bond_length_angstrom": 2.053, "formation_energy_ev_per_atom": -1.634, "bulk_modulus_gpa": 118.278, "shear_modulus_gpa": 39.254, "failures": [], "structure_from_the_learned_potential": {"cubic_cell_side_angstrom": 10.738, "positions_angstrom": {"In": [[5.159, 8.322, 5.579], [6.415, 8.009, 2.663], [3.361, 2.966, 4.78], [8.187, 1.526, 10.367], [2.65, 0.04, 3.478], [10.572, 0.875, 5.636], [7.397, 10.605, 7.805], [1.446, 5.403, 2.372], [8.471, 10.693, 2.839], [2.204, 7.457, 7.864], [10.685, 2.327, 2.169], [6.463, 5.052, 5.11], [9.1, 6.86, 7.814], [8.6, 3.619, 7.365], [2.904, 0.066, 6.728], [0.562, 8.246, 4.917]], "O": [[9.471, 2.96, 9.696], [4.669, 9.517, 2.314], [9.207, 3.824, 2.129], [8.127, 7.54, 9.478], [5.857, 6.517, 1.369], [5.955, 10.323, 9.471], [1.964, 8.868, 3.474], [3.107, 6.424, 1.659], [1.595, 3.231, 9.018], [0.167, 7.96, 8.549], [7.324, 9.558, 1.369], [10.027, 5.037, 7.873], [0.843, 0.149, 9.489], [8.487, 4.201, 5.149], [6.265, 1.838, 0.238], [0.964, 9.927, 6.396], [1.502, 6.833, 6.05], [5.049, 3.994, 8.696], [4.005, 1.559, 7.738], [1.459, 0.826, 1.904], [1.997, 1.329, 5.121], [2.338, 8.471, 0.107], [9.461, 0.883, 1.185], [3.041, 4.794, 3.78], [7.157, 5.409, 7.168], [5.123, 7.047, 9.433], [7.448, 4.766, 10.718], [9.718, 9.3, 3.804], [9.686, 1.552, 3.903], [4.047, 1.636, 3.202], [6.802, 9.377, 4.268], [9.071, 10.341, 6.566], [5.228, 3.437, 5.59], [3.722, 0.683, 0.16], [2.516, 4.055, 6.439], [9.32, 7.359, 5.806], [10.392, 2.378, 7.052], [5.521, 6.752, 4.267], [8.832, 10.534, 9.331], [2.437, 5.927, 9.238], [6.392, 4.187, 3.125], [0.16, 6.516, 3.521], [0.14, 5.788, 0.484], [1.49, 3.54, 1.381], [6.937, 1.36, 3.239], [4.161, 6.81, 6.735], [8.225, 6.758, 2.942], [4.158, 10.135, 5.166], [10.19, 8.753, 0.815], [7.291, 2.001, 7.87], [3.275, 9.296, 8.191], [6.447, 8.897, 7.093], [4.415, 3.654, 1.151]], "Zn": [[10.479, 9.836, 8.157], [3.05, 8.359, 1.961], [2.622, 10.149, 9.938], [5.76, 3.801, 10.495], [0.795, 4.101, 7.22], [3.007, 2.21, 1.207], [7.529, 5.23, 1.937], [3.264, 3.528, 8.203], [5.381, 5.799, 7.937], [1.34, 4.633, 10.225], [5.187, 8.765, 8.632], [5.677, 2.52, 2.219], [8.363, 8.964, 5.336], [9.291, 5.858, 4.464], [5.499, 0.132, 3.823], [8.479, 9.053, 10.585], [5.531, 10.419, 0.754], [0.335, 10.474, 0.671], [2.999, 5.781, 5.474], [9.793, 7.784, 2.403], [9.393, 4.511, 0.166], [4.864, 1.226, 9.454], [3.583, 6.774, 10.558], [0.224, 1.899, 8.976], [8.149, 2.95, 3.658], [5.623, 2.692, 7.25], [0.568, 7.56, 10.45], [4.582, 5.262, 2.383], [6.761, 6.582, 10.368]]}}, "structure_relaxed_by_dft": {"cubic_cell_side_angstrom": 10.7, "positions_angstrom": {"In": [[5.124, 8.305, 5.566], [6.353, 7.993, 2.653], [3.353, 2.947, 4.797], [8.138, 1.523, 10.301], [2.672, 0.028, 3.445], [10.532, 0.845, 5.593], [7.358, 10.58, 7.762], [1.425, 5.366, 2.368], [8.428, 10.648, 2.825], [2.209, 7.41, 7.848], [10.634, 2.307, 2.154], [6.447, 5.053, 5.081], [9.075, 6.811, 7.78], [8.58, 3.593, 7.343], [2.875, 0.087, 6.72], [0.557, 8.219, 4.91]], "O": [[9.46, 2.938, 9.659], [4.618, 9.48, 2.32], [9.178, 3.833, 2.136], [8.131, 7.499, 9.455], [5.815, 6.502, 1.356], [5.945, 10.305, 9.441], [1.982, 8.817, 3.49], [3.076, 6.375, 1.641], [1.65, 3.174, 9.002], [0.182, 7.903, 8.517], [7.276, 9.517, 1.366], [10.026, 4.999, 7.835], [0.845, 0.117, 9.454], [8.455, 4.175, 5.137], [6.23, 1.83, 0.259], [0.96, 9.882, 6.389], [1.519, 6.82, 6.025], [5.086, 4.023, 8.659], [4.036, 1.507, 7.68], [1.444, 0.801, 1.9], [1.973, 1.321, 5.081], [2.333, 8.383, 0.065], [9.403, 0.884, 1.169], [3.018, 4.755, 3.759], [7.199, 5.442, 7.131], [5.112, 7.033, 9.403], [7.428, 4.747, 10.677], [9.696, 9.288, 3.799], [9.648, 1.546, 3.878], [4.049, 1.644, 3.204], [6.773, 9.357, 4.249], [9.02, 10.311, 6.522], [5.233, 3.442, 5.561], [3.702, 0.66, 0.173], [2.536, 4.079, 6.421], [9.308, 7.335, 5.784], [10.359, 2.343, 7.017], [5.464, 6.733, 4.247], [8.804, 10.491, 9.281], [2.502, 5.783, 9.143], [6.347, 4.185, 3.103], [0.152, 6.49, 3.508], [0.136, 5.768, 0.476], [1.463, 3.513, 1.38], [6.917, 1.362, 3.232], [4.161, 6.783, 6.719], [8.162, 6.746, 2.964], [4.144, 10.117, 5.167], [10.14, 8.728, 0.833], [7.259, 2.008, 7.861], [3.266, 9.248, 8.148], [6.448, 8.844, 7.065], [4.368, 3.651, 1.117]], "Zn": [[10.427, 9.782, 8.121], [3.021, 8.301, 1.944], [2.621, 10.087, 9.896], [5.743, 3.793, 10.463], [0.806, 4.018, 7.166], [2.977, 2.201, 1.179], [7.513, 5.215, 1.932], [3.237, 3.945, 8.273], [5.452, 5.832, 7.9], [1.284, 4.571, 10.193], [5.165, 8.755, 8.612], [5.638, 2.518, 2.206], [8.311, 8.912, 5.324], [9.267, 5.822, 4.458], [5.49, 0.182, 3.882], [8.432, 9.034, 10.547], [5.493, 10.406, 0.766], [0.322, 10.44, 0.665], [3.011, 5.785, 5.418], [9.736, 7.757, 2.411], [9.357, 4.49, 0.159], [4.809, 1.24, 9.413], [3.587, 6.699, 10.515], [0.257, 1.871, 8.938], [8.115, 2.932, 3.652], [5.554, 2.681, 7.238], [0.532, 7.541, 10.424], [4.558, 5.232, 2.388], [6.751, 6.58, 10.35]]}}, "run_times": ["melt and quench on the learned potential PET-MAD-S 1.6 (with VASP's single points, to correct its pressure), 3 runs (96 to 103 atoms): 2,224 to 2,849 s each on 16 vCPUs (AMD EPYC, Intel Xeon).", "r²SCAN+rVV10 relaxation in VASP, 6 runs (96 to 103 atoms): 803 to 5,105 s each on 16 vCPUs (AMD EPYC, Intel Xeon).", "r²SCAN response to a field in VASP, 4 runs (96 to 103 atoms): 1,888 to 3,386 s each on 16 vCPUs (AMD EPYC, Intel Xeon).", "r²SCAN response to a field in VASP (again, by damped steps, as the Born charges had missed their sum rule), 2 runs (96 to 103 atoms): 3,938 to 5,159 s each on 16 vCPUs (AMD EPYC).", "r²SCAN+rVV10 force constants in VASP, 4 runs (96 to 103 atoms): 1,942 to 5,936 s each on 16 vCPUs (AMD EPYC).", "r²SCAN+rVV10 elastic constants in VASP, 6 runs (96 to 103 atoms): 2,015 to 9,313 s each on 16 vCPUs (AMD EPYC, Intel Xeon).", "HSE06 levels in VASP, 4 runs (96 to 103 atoms): 260 to 401 s each on 16 vCPUs (AMD EPYC, Intel Xeon).", "r²SCAN optical spectrum in VASP, 4 runs (96 to 103 atoms): 1,492 to 3,112 s each on 16 vCPUs (AMD EPYC).", "melt and quench on the learned potential PET-MAD-S 1.6, 3 runs (96 to 103 atoms): 2,442 to 2,685 s each on 16 vCPUs (AMD EPYC, Intel Xeon)."]}